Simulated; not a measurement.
{"formula": "ZrMo3B2C2", "space_group": "Amm2", "property": "relaxed structure and formation energy", "method": {"name": "r²SCAN", "program": "dft", "known_error": "On alloys and other crystals with few anions or none in our tests, it missed measured formation enthalpies by 0.05 eV per atom and volumes by 1.5% on average. Its competing phases and elements may have used any of our builds. Put on one zero, their energies agreed within 0.13 meV per atom in nine of ten, but about one magnetic run in fifty ended in another state."}, "notes": ["A learned potential took the relaxation's first steps, and DFT finished it. No distortion of lower symmetry was looked for, except any that an order of spins or orbitals brings, so the crystal may be unstable against one.", "The hull is built from a list of measured and predicted phases of these elements, in the same method. Most of those were relaxed by a learned potential and then loosely by DFT, which in a few left the potential's cell as it was.", "In our tests the cohesive energies of 22 transition metals missed by 0.4 eV per atom on average, and a compound carries its elements' errors in proportion.", "The states at the Fermi level are averaged over about 0.1 eV.", "A label such as Mo1 counts that element's sites, in the structure's order.", "Our list of phases has no other structure of this formula, so none was compared.", "The relaxed crystal is itself among the listed phases, one from the Materials Project."], "values": {"formation_energy_eV_per_atom": -0.494, "energy_above_hull_meV_per_atom": 63, "cohesive_energy_eV_per_atom": 6.77, "band_gap_eV": 0.0, "states_at_fermi_level_per_eV_per_atom": 0.32, "unenhanced_sommerfeld_coefficient_mJ_per_K2_per_mol_of_atoms": 0.74, "density_g_per_cm3": 8.02, "volume_Å3_per_atom": 11.0, "magnetic_order": "none", "dimensions_of_bonding": 3, "is_polar": true, "nearest_neighbours_Å": {"B–B": 1.88, "Mo–C": 2.02, "Zr–C": 2.23}, "neighbours": {"Zr": "5 C (1 at 2.23 and 4 at 2.24 Å), 1 B at 2.77 Å, 8 Mo (4 at 3.07 and 4 at 3.15 Å) and 4 Zr (2 at 3.15 and 2 at 3.18 Å) [ZrC₅B octahedron, uneven bonds]", "Mo1": "1 C at 2.02 Å, 6 B (4 at 2.36 and 2 at 2.37 Å) and 10 Mo at 2.88 to 3.18 Å", "Mo2": "1 C at 2.17 Å, 6 B (2 at 2.32 and 4 at 2.34 Å), 6 Mo (2 at 2.88, 2 at 3.15 and 2 at 3.18 Å) and 4 Zr at 3.07 Å", "Mo3": "5 C (1 at 2.15 and 4 at 2.24 Å), 1 B at 2.76 Å, 8 Mo (4 at 3.03, 2 at 3.15 and 2 at 3.18 Å) and 4 Zr at 3.15 Å [MoC₅B octahedron, uneven bonds]", "B1": "2 B at 1.88 Å (114° apart), 6 Mo (4 at 2.34 and 2 at 2.37 Å) and 1 Zr at 2.77 Å", "B2": "2 B at 1.88 Å (114° apart) and 7 Mo (2 at 2.32, 4 at 2.36 and 1 at 2.76 Å)", "C1": "5 Mo (1 at 2.02 and 4 at 2.24 Å) and 1 Zr at 2.23 Å", "C2": "2 Mo at 2.15 and 2.17 Å and 4 Zr at 2.24 Å"}, "lowest_mixture_of_other_formulas": [{"formula": "MoB", "space_group": "I4_1/amd", "share_of_atoms": 0.5, "formation_energy_eV_per_atom": -0.525, "structure_is_from": "the Materials Project"}, {"formula": "ZrMoC2", "space_group": "P6_3/mmc", "share_of_atoms": 0.5, "formation_energy_eV_per_atom": -0.589, "structure_is_from": "our own calculations"}], "energy_above_that_mixture_meV_per_atom": 63}, "structure": {"cell": {"a": 3.154, "b": 3.182, "c": 17.535}, "sites": [["Zr", "2a", 0, 0, 0], ["Mo", "2a", 0, 0, 0.2424], ["Mo", "2b", 0.5, 0, 0.3801], ["Mo", "2b", 0.5, 0, 0.6264], ["B", "2a", 0, 0, 0.8422], ["B", "2b", 0.5, 0, 0.784], ["C", "2a", 0, 0, 0.1273], ["C", "2b", 0.5, 0, 0.5041]], "relaxed_in": "r²SCAN", "before_relaxation": {"source": "a calculated one from the Materials Project", "space_group": "Amm2", "cell": {"a": 3.161, "b": 3.195, "c": 17.667}, "sites": [["Zr", "2a", 0, 0, 0], ["Mo", "2a", 0, 0, 0.2425], ["Mo", "2b", 0.5, 0, 0.3807], ["Mo", "2b", 0.5, 0, 0.6261], ["B", "2a", 0, 0, 0.8422], ["B", "2b", 0.5, 0, 0.7852], ["C", "2a", 0, 0, 0.1275], ["C", "2b", 0.5, 0, 0.5044]]}}, "notes_on_the_results": {"notes": ["Through its 5 C, Zr shares edges with 4 Zr and 4 Mo, and corners with 4 Zr (Zr–C–Zr 176°) and 5 Mo. Through its 1 C, Mo1 shares corners with 1 Zr and 4 Mo (Mo–C–Mo 90°). Through its 1 C, Mo2 shares corners with 4 Zr and 1 Mo (Mo–C–Mo 180°). Through its 5 C, Mo3 shares edges with 4 Zr and 4 Mo, and corners with 9 Mo (Mo–C–Mo 90 to 180°). That count leaves out B.", "The formation energy is relative to ω-Zr (lower in r²SCAN than its usual form), bcc Mo, α-rhombohedral B and graphite.", "No lower state came from starting with parallel or opposed spins. The first, coarse run had moments, which died in the relaxation."]}, "run_times": {"relaxation_and_ground_state": ["r²SCAN single point, 14 runs: from 6 s (8 atoms, 336 k-points, light settings) to 83 s (16 atoms, 240 k-points, spin-polarised, light settings) on 4 vCPUs, summing to 6.1 min.", "r²SCAN relaxation, 2 runs (8 atoms, 480 k-points, spin-polarised, 6 steps): 51 to 68 s each on 4 vCPUs (Intel Xeon).", "r²SCAN single point with band energies (8 atoms, 528 k-points, bands at 418 k-points): 33 s on 4 vCPUs (Intel Xeon 6975P-C).", "Together these used 35 vCPU-minutes."]}}